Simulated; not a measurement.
{"formula": "Sr2CoH5", "space_group": "I4mm", "property": "spin–orbit splittings at the band edges", "method": {"name": "r²SCAN with spin–orbit coupling", "program": "dft", "known_error": "In our tests on 11 semiconductors with no atom heavier than tellurium, r²SCAN's split-off energies were typically 5% under the measured ones (in Carrier and Wei, arXiv:cond-mat/0403409), while its gaps are usually too narrow, and its spin splittings have had only one test against measurement (Sakano et al., arXiv:1205.3005)."}, "notes": ["The bands, and so the gap, were made self-consistent with spin–orbit coupling, with no atom moved.", "Coordinates of k are in the reciprocal axes of the conventional cell.", "The remaining notes are on the crystal's structure and ground state.", "r²SCAN puts the magnetic metals Cr, Fe and Co too low in energy beside many of their compounds, so this crystal's energy above the hull may be too high."], "caution": "The crystal's structure or ground state is in some doubt; see the notes after the results.", "structure": {"cell": {"a": 5.219, "c": 7.522}, "sites": [["Sr", "4b", 0, 0.5, 0], ["Co", "2a", 0, 0, 0.238], ["H", "2a", 0, 0, 0.0195], ["H", "8c", 0.2115, 0.2115, 0.2545]], "relaxed_in": "r²SCAN", "starting_structure": "a calculated one, made by putting other elements into a structure from the Materials Project or the Crystallography Open Database and relaxing it with the learned potential PET-OMat"}, "values": {"r²SCAN_gap_without_the_coupling_eV": 0.44, "r²SCAN_gap_with_the_coupling_eV": 0.42, "valence_top_at": "near k = (0.44, 0.44, 0)", "conduction_bottom_at": "near k = (0.56, 0.44, 0)", "valence_spin_splitting_meV": 3, "conduction_spin_splitting_meV": 13}, "ground_state": {"method": "r²SCAN", "program": "dft", "energy_above_hull_meV_per_atom": 38, "magnetic_order": "none"}, "notes_on_the_results": {"notes": ["Without the coupling, neither edge is a threefold level that lies clear of the other bands, so no split-off energy is given.", "Spins at the valence edge: the band's two branches lie 3.3 meV apart. The edge lies 0.106 Å⁻¹ from the zone-boundary point k = (0.5, 0.5, 0), where time reversal makes them meet, and 3.7 meV higher than the band there. That is more than the splitting, so the edge has been moved by something else, and no linear coefficient describes it. Close to that point the band's branches part by 2αk, with α of 0.06 eV Å along [1 −1 0] and next to nothing across it, which doesn't count as the edge's.", "Spins at the conduction edge: the band's two branches lie 13 meV apart. The edge lies 0.106 Å⁻¹ from the zone-boundary point k = (0.5, 0.5, 0), where time reversal makes them meet, and 15 meV lower than the band there. That is more than the splitting, so the edge has been moved by something else, and no linear coefficient describes it. Close to that point the band's branches part by 2αk, with α of 0.09 eV Å along [1 −1 0] and next to nothing across it, which doesn't count as the edge's.", "The remaining notes are on the crystal's structure and ground state.", "In r²SCAN, a gap as narrow as this crystal's is often half the real one, or less."]}, "run_times": {"this_property": ["r²SCAN+SOC single point with band energies (8 atoms, 5×5×5 k-mesh, with a search for the band edges over many further k-points): 9 s on 16 vCPUs (Intel Xeon)."]}}